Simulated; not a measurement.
{"formula": "Y2Zr2O7", "space_group": "Fd-3m", "property": "dielectric response", "method": {"name": "r²SCAN perturbation theory, at 0 K", "program": "dft", "known_error": "In our tests against measurements, in r²SCAN, electronic permittivities under 5, in transition metals' compounds, were typically 10% off (4 crystals), and static ones over 40 were from 6 to 130% too high, the largest worst (8, mostly measured at room temperature)."}, "notes": ["The indices and the reflectance, at normal incidence, hold well below the gap and above the vibrations, and the polarisability is by Clausius and Mossotti's relation.", "Tensors have x along a and y in the plane of a and b, and a Born tensor is that of the atom at its site's listed position, with a row for each direction of the field. An element's sites are numbered in the structure's order.", "The listed frequencies are harmonic, at Γ and transverse, with each degenerate set given once. Stability away from Γ wasn't calculated.", "The remaining notes are on the crystal's structure and ground state.", "The gap in r²SCAN is typically 20 to 30% too narrow, by our tests."], "caution": "Some of these results are doubtful; see the notes after them.", "structure": {"origin_choice": 2, "cell": {"a": 10.493}, "sites": [["Y", "16c", 0, 0, 0], ["Zr", "16d", 0.5, 0.5, 0.5], ["O", "8a", 0.125, 0.125, 0.125], ["O", "48f", 0.4099, 0.125, 0.125]], "relaxed_in": "r²SCAN", "starting_structure": "a calculated one from the Materials Project"}, "values": {"static_permittivity": 40.3, "electronic_permittivity": 4.37, "ionic_permittivity": 35.9, "refractive_index": 2.09, "principal_refractive_indices": [2.09, 2.09, 2.09], "birefringence": 0.0, "reflectance_below_the_gap": 0.124, "electronic_polarisability_Å3_per_formula_unit": 18.2, "static_permittivity_tensor": [[40.3, 0, 0], [0, 40.3, 0], [0, 0, 40.3]], "electronic_permittivity_tensor": [[4.37, 0, 0], [0, 4.37, 0], [0, 0, 4.37]], "born_charges_e": [{"site": "Y", "mean": 3.93, "tensor": [[3.93, -0.01, -0.01], [-0.01, 3.93, -0.01], [-0.01, -0.01, 3.93]]}, {"site": "Zr", "mean": 5.59, "tensor": [[5.59, -0.37, -0.37], [-0.37, 5.59, -0.37], [-0.37, -0.37, 5.59]]}, {"site": "O1", "mean": -2.62}, {"site": "O2", "mean": -2.73, "tensor": [[-2.44, 0, 0], [0, -2.88, -0.99], [0, -0.99, -2.88]]}], "infrared_active_frequencies_cm-1": [90, 132, 189, 198, 331, 402, 527], "permittivity_that_each_adds": [6.33, 15.9, 2.76, 3.41, 5.78, 0.99, 0.7], "other_optical_frequencies_cm-1": [53, 92, 116, 132, 234, 257, 302, 304, 308, 330, 391, 400, 418, 500, 522, 587, 602, 778], "highest_polar_longitudinal_frequency_cm-1": 694}, "ground_state": {"method": "r²SCAN", "program": "dft", "energy_above_hull_meV_per_atom": 55, "magnetic_order": "none"}, "notes_on_the_results": {"notes": ["The k-mesh may be coarse for the vibrations. It wasn't refined further, since a small error in their forces would change the static permittivity by under 4%.", "Of the 35.9 that the ions add to the mean permittivity, 15.9 comes from the vibration at 132 cm⁻¹ (kinetic energy 60% Y, 29% O and 11% Zr), 6.33 from that at 90 cm⁻¹ (45% Y, 35% Zr and 19% O) and 5.78 from that at 331 cm⁻¹ (50% O, 39% Zr and 11% Y). The polar vibrations' mean frequency, weighted by what each adds and taken over inverse squares, is 137 cm⁻¹.", "The lowest optical vibration's kinetic energy is 98% Y, and the highest one's 100% O.", "The structure's symmetry forbids piezoelectricity.", "The remaining notes are on the crystal's structure and ground state.", "Learned potentials relaxed some other structures of this formula and put them higher, and DFT didn't calculate them, so one may still be lower."]}, "run_times": {"this_property": ["r²SCAN DFPT Γ-point phonons, permittivity and Born charges with their ground state (22 atoms, 3×3×3 k-mesh, further k-points of its own for the field's response): 33 s on 16 vCPUs (AMD EPYC)."]}}